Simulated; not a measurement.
{"formula": "PbP2O7", "space_group": "P2_1", "property": "Bader charges", "method": {"name": "r²SCAN, with Bader's analysis of the density", "program": "our DFT code", "known_error": "In our tests on over 100 crystals, our DFT code's and VASP's mean charges of an element differed by 0.01 e in the median, and by about 0.3 e at most, in perchlorates, where our DFT code's match a calculation with all the electrons."}, "notes": ["Sites are numbered by element in the order of the structure's list, and are given only where an element's atoms differ by 0.05 e or more.", "A Bader charge is not an oxidation state: in a salt it's usually smaller, and in an alloy it also counts how the atoms share the space.", "Our own script averages the atoms' charges, and gives any maximum of the density on a bond between two like atoms of a non-metal or metalloid to those atoms.", "The values leave out spin–orbit coupling.", "The remaining notes are on the crystal's structure and ground state.", "The gap in r²SCAN is typically 20 to 30% too narrow, by our tests."], "structure": {"cell": {"a": 4.979, "b": 8.343, "c": 7.301, "beta": 110.88}, "sites": [["Pb", "2a", 0.0096, 0, 0.2239], ["P", "2a", 0.3905, 0.8166, 0.985], ["P", "2a", 0.3877, 0.7278, 0.5961], ["O", "2a", 0.2191, 0.5737, 0.5892], ["O", "2a", 0.2565, 0.6568, 0.0038], ["O", "2a", 0.2424, 0.9616, 0.0319], ["O", "2a", 0.2919, 0.196, 0.3525], ["O", "2a", 0.2875, 0.3105, 0.8976], ["O", "2a", 0.2822, 0.8226, 0.4077], ["O", "2a", 0.3484, 0.8437, 0.7591]], "relaxed_in": "r²SCAN", "starting_structure": "a calculated one from the Open Quantum Materials Database"}, "values": {"mean_charges_e": {"Pb": 2.4, "P": 3.89, "O": -1.45}, "charges_of_unlike_sites_e": {"O1": -1.43, "O2": -1.43, "O3": -1.44, "O4": -1.42, "O5": -1.41, "O6": -1.44, "O7": -1.6}, "mean_basin_volumes_Å3": {"Pb": 13.2, "P": 2.8, "O": 16.5}}, "ground_state": {"method": "r²SCAN", "program": "our DFT code", "energy_above_hull_meV_per_atom": 35, "magnetic_order": "none"}, "notes_on_the_results": {"notes": ["The basins leave out 5% of the cell, where the density is under 0.001 electrons per bohr³."]}, "run_times": {"this_property": ["Our DFT code, r²SCAN single point with Bader charges (20 atoms, 144 k-points): 25 s on 16 vCPUs (Intel Xeon)."]}}